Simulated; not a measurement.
{"formula": "K3BrCl2", "space_group": "P-3m1", "property": "electric field gradients and quadrupole couplings", "method": {"name": "r²SCAN+rVV10", "program": "dft", "known_error": "In our tests on 74 crystals, 83 quadrupole couplings of various elements lay typically 10% from the measured ones, and within 25% four times in five, though small ones can be far off."}, "notes": ["The gradients are for atoms at rest. Vzz is the tensor's principal value of largest size. A coupling is the size of eQVzz/h, for the isotope's tabulated quadrupole moment Q (Stone, IAEA, INDC(NDS)-0833, 2021). A site's number counts its element's sites in the structure's order.", "The remaining notes are on the crystal's structure and ground state.", "The gap of a halide in r²SCAN+rVV10 is typically 25 to 35% too narrow, by our tests."], "structure": {"cell": {"a": 4.477, "c": 10.989}, "sites": [["K", "1a", 0, 0, 0], ["K", "2d", "1/3", "2/3", 0.3224], ["Br", "1b", 0, 0, 0.5], ["Cl", "2d", "1/3", "2/3", 0.8388]], "relaxed_in": "r²SCAN+rVV10", "starting_structure": "a calculated one from the Materials Project"}, "values": {"sites": {"K1": {"Vzz_1e21_V_per_m2": 0.25, "asymmetry": 0.0, "isotope": "39K", "quadrupole_coupling_size_MHz": 0.37, "highest_NQR_line_MHz": 0.185}, "K2": {"Vzz_1e21_V_per_m2": -0.113, "asymmetry": 0.0, "isotope": "39K", "quadrupole_coupling_size_MHz": 0.165, "highest_NQR_line_MHz": 0.083}, "Br": {"Vzz_1e21_V_per_m2": 1.65, "asymmetry": 0.0, "isotope": "79Br", "quadrupole_coupling_size_MHz": 12.3, "highest_NQR_line_MHz": 6.17}, "Cl": {"Vzz_1e21_V_per_m2": -0.3, "asymmetry": 0.0, "Vzz_axis": "along c", "isotope": "35Cl", "quadrupole_coupling_size_MHz": 0.602, "highest_NQR_line_MHz": 0.301}}}, "ground_state": {"method": "r²SCAN+rVV10", "program": "dft", "energy_above_hull_meV_per_atom": 2, "magnetic_order": "none"}, "notes_on_the_results": {"notes": ["By Löwdin's projections, Cl's p orbital along the axis of Vzz holds 1.94 electrons, and the two across it 1.94 each on average. These counts move charge from anions to cations, so they compare only between sites with like neighbours, and to about 0.03 electron. In our tests an imbalance of under 0.2 electron followed the gradient poorly."]}, "run_times": {"this_property": ["r²SCAN+rVV10 single point with electric field gradients (6 atoms, 243 k-points): 12 s on 4 vCPUs (Intel Xeon).", "r²SCAN+rVV10 single point (6 atoms, 243 k-points): 14 s on 4 vCPUs (Intel Xeon).", "Together these used 1.7 vCPU-minutes."]}}